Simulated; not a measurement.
{"formula": "ZnRh2O4", "space_group": "Fd-3m", "property": "point defect", "of": {"defect": "Al on Zn's site"}, "method": {"name": "DD-RSH-CAM supercell at one k-point, with the atoms held where r²SCAN left them after a search in PBEsol, and corrected for its size", "program": "VASP 6.6.1, with our DFT code for the band gap and the permittivities, and pydefect 0.10.1 for the correction", "known_error": "Seventeen donors' levels were 0.19 eV from measured ones on average, but the six deeper than 0.1 eV were 0.4 off and the worst 1.7."}, "notes": ["Charges from +1 to −1 were calculated, in a supercell of 84 atoms whose images lie 10.4 Å apart. There, at one mean-value k-point, away from Γ, VASP relaxed nine defect structures with PBEsol, and then, with r²SCAN, the best at each charge that the defect held. A relaxation stops, often at its first step in the second functional, once it is predicted to gain under 4 meV more in the first or 8 meV in the second, and that gain is counted. One that runs out of steps may have up to 50 meV left. The size correction (after Kumagai and Oba) uses a static permittivity of 11.0.", "Only the nearest neighbours are listed, so longer bonds may be left out.", "The remaining notes are on the crystal's structure and ground state.", "The gap of an oxide of Zn, Cd, In or tetravalent Sn in r²SCAN is often half the real one."], "caution": "Some of these results are doubtful; see the notes after them.", "values": {"host_band_gap_eV": 3.69, "stable_charges": [1, 0], "further_charges_may_be_stable": true, "transition_levels": [{"charges": "+1/0", "above_valence_band_eV": 3.07, "below_conduction_band_eV": 0.62}]}, "structure": {"origin_choice": 2, "cell": {"a": 8.521}, "sites": [["Zn", "8a", 0.125, 0.125, 0.125], ["Rh", "16d", 0.5, 0.5, 0.5], ["O", "32e", 0.2599, 0.2599, 0.2599]], "relaxed_in": "r²SCAN", "starting_structure": "a measured one from the Crystallography Open Database"}, "ground_state": {"method": "r²SCAN", "program": "our DFT code", "energy_above_hull_meV_per_atom": 0, "magnetic_order": "none"}, "notes_on_the_results": {"notes": ["VASP then ran DD-RSH-CAM on two of the defect's structures and on the perfect cell, with the atoms held. Those are the states that were stable in r²SCAN or might become so, and the hybrid hasn't tested any other charge. The valence-band top is the perfect cell's highest level, moved by r²SCAN's step from its k-point to the true top, and the gap of 3.7 eV is DD-RSH-CAM's by our DFT code. DD-RSH-CAM's share of exact exchange falls from 100% at short range to 14% at long range, which is the inverse of the crystal's electronic permittivity, and is half way between at 0.3 Å. Where a band edge is made of d levels whose shell isn't full, DD-RSH-CAM's gap can be far too wide: by 1 to 3 eV in the monoxides from MnO to NiO (Liu et al., 2020, J. Phys.: Condens. Matter 32, 015502). In our tests it is 0.7 eV too wide in TiO₂, whose shell is empty, and in LiCoO₂, whose cobalt has no moment, it is 6.5 eV where HSE06 gives 4.2.", "As the Fermi level rises through the gap, the defect's charge goes from +1 to 0. (+1/0) lies 3.07 eV above the valence-band top and 0.62 eV below the conduction-band bottom. No negative state was found to be stable in the gap (but no starting structure put a second electron into the first one's distortion).", "Counting from the valence-band top, the study from r²SCAN's energies, in HSE06's gap of 2.9 eV, has (+1/0) at 2.69 eV. That puts (+1/0) 0.21 eV below HSE06's conduction-band bottom. That study's energy at a charge of 0 isn't plain r²SCAN's, whose self-interaction tends to spread a carrier. The trapped electron's energy is taken from its orbital, as calculated in the same structure without that carrier.", "At a charge of +1, it has 4 O at 1.82 Å, where Zn had 4 O at 1.99 Å. At a charge of 0, with one unpaired electron and 81% of the atoms' spin on one Rh, it has 4 O at 1.77 to 1.83 Å, where Zn had 4 O at 1.99 Å.", "At a charge of −1 the extra electrons spread widely from each of the search's usual starting structures that settled in PBEsol, whose conduction band lies too low. So three distorted starting structures were relaxed again at a k-point where that band lies 0.14 eV higher. None gave a settled structure with those electrons localised in the gap. A DX centre isn't ruled out."]}, "run_times": {"this_property": ["Our DFT code, r²SCAN DFPT permittivity and Born charges with their ground state (14 atoms, 5×5×5 k-mesh, further k-points of its own for the field's response): 18 s on 16 vCPUs (AMD EPYC).", "Our DFT code, RPA@r²SCAN dielectric matrix at one q-point with its ground state (14 atoms, 4 k-points, 645 empty bands, 150 eV screening cutoff): 8 s on 16 vCPUs (Intel Xeon).", "Our DFT code, DD-RSH-CAM single point (14 atoms, 5×5×5 k-mesh): 21 s on 16 vCPUs (Intel Xeon 6975P-C).", "Our DFT code, DD-RSH-CAM's screened stand-in single point with band energies (14 atoms, 5×5×5 k-mesh, bands at 3 k-points): 75 s on 16 vCPUs (AMD EPYC).", "Our DFT code, r²SCAN single point (14 atoms, 4×4×4 k-mesh): 4 s on 4 vCPUs (AMD EPYC 9R14).", "Our DFT code, HSE06 single point with band energies (14 atoms, 5×5×5 k-mesh, bands at 3 k-points): 57 s on 16 vCPUs (AMD EPYC).", "Our DFT code, r²SCAN single point with band energies (14 atoms, 5×5×5 k-mesh, bands at 4 k-points): 7 s on 4 vCPUs (AMD EPYC).", "Our DFT code, r²SCAN DFPT Γ-point phonons, permittivity and Born charges with their ground state (14 atoms, 5×5×5 k-mesh, further k-points of its own for the field's response): 37 s on 16 vCPUs (AMD EPYC).", "pydefect, finite-size charge corrections, 12 runs: 2 to 3 s each on 4 vCPUs, summing to 34 s.", "Its runs, timed or not, include those on the perfect crystal, and the semilocal search for the defect's structures."]}}